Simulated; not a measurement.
{"formula": "Ce4RhBr5", "space_group": "C2/m", "property": "magnetic ground state among collinear orders", "method": {"name": "r²SCAN+U (U = 1 eV on Ce)", "program": "dft", "known_error": "On oxides and halides of Ce and uranium we have tested it on only two measured magnets, which are too few to give its error."}, "notes": ["The moments are spins alone, and a site's is that within a sphere whose radius is about 0.4 of its atom's shortest bond.", "A label such as Ce1 counts that element's sites, in the structure's order.", "The polarisation is averaged over about 0.1 eV."], "caution": "Some of these results are doubtful; see the notes after them.", "structure": {"cell": {"a": 18.615, "b": 3.999, "c": 8.788, "beta": 100.17}, "sites": [["Ce", "4i", 0.1696, 0, 0.0572], ["Ce", "4i", 0.4964, 0, 0.7806], ["Rh", "2a", 0, 0, 0], ["Br", "2c", 0, 0, 0.5], ["Br", "4i", 0.3326, 0, 0.6803], ["Br", "4i", 0.337, 0, 0.2143]], "relaxed_in": "r²SCAN+U (U = 1 eV on Ce)", "starting_structure": "a calculated one from the Alexandria database"}, "values": {"magnetic_order": "ferrimagnetic", "kind_of_order_is_decided_in_this_method": true, "net_moment_μB_per_formula_unit": 0.45, "magnetisation_T": 0.016, "site_moments_μB": {"Ce1": 1.27, "Ce2": -1.11, "Rh": 0.13}, "spin_polarisation_at_fermi_level_percent": 42, "list_of_orders": [{"order": "the ground state's order (spins opposed in none of the Ce2–Ce2 pairs at 3.83 Å, none of the Ce1–Ce1 pairs at 3.88 Å, all of the Ce1–Ce2 pairs at 4.14 Å, none of the Ce2–Ce2 pairs at 4.96 Å, all of the Ce1–Ce2 pairs at 6.13 Å and none of the Ce2–Ce2 pairs at 6.37 Å)", "energy_meV_per_magnetic_atom": -11.5}, {"order": "parallel spins", "energy_meV_per_magnetic_atom": 0}, {"order": "spins opposed in none of the Ce2–Ce2 pairs at 3.83 Å, none of the Ce1–Ce1 pairs at 3.88 Å, none of the Ce1–Ce2 pairs at 4.14 Å, all of the Ce2–Ce2 pairs at 4.96 Å, none of the Ce1–Ce2 pairs at 6.13 Å and all of the Ce2–Ce2 pairs at 6.37 Å", "energy_meV_per_magnetic_atom": 0.3}, {"order": "spins opposed in all of the Ce2–Ce2 pairs at 3.83 Å, all of the Ce1–Ce1 pairs at 3.88 Å, all of the Ce1–Ce2 pairs at 4.14 Å, all of the Ce2–Ce2 pairs at 4.96 Å, all of the Ce1–Ce2 pairs at 6.13 Å and all of the Ce2–Ce2 pairs at 6.37 Å", "energy_meV_per_magnetic_atom": 31}]}, "ground_state": {"method": "r²SCAN+U", "program": "dft", "energy_above_hull_meV_per_atom": 29}, "notes_on_the_results": {"notes": ["By their coarse meshes of k-points, the list's energies can be several meV off.", "Spins are parallel out to 4.00 Å, and opposed in all of the Ce1–Ce2 pairs at 4.14 Å and in all at 4.19 Å. The pairs that Br bridges at over 140° are Ce–Br–Ce at 6.13 Å (155°), all opposed; and Ce–Br–Ce at 6.37 Å (180°), all parallel.", "This is the lowest state found from 11 collinear starts. The list's distances and energies, per Ce, are from rougher runs with fewer k-points, on the structure relaxed from parallel spins. With the full k-points, this state lies 9.6 meV per Ce below parallel spins. Relaxing the crystal in its magnetic order failed or led to another order, so its structure is not its own minimum. The list leaves out further states, from +26 up.", "The electrons with a U may settle in several states, and this is the lowest that a search found in this cell. The orbitals with a U have less symmetry than the starting structure, and the atoms were free to follow. The moment on Ce is the spin alone, without the orbital moment, which opposes the spin and is usually larger. A run that starts from free atoms' orbitals, with high parallel spins, ends instead in another metallic state. That lies 6 meV per atom above the lowest state that a search of the orbitals finds, with both on a starting guess that a learned potential had relaxed and DFT hadn't.", "The crystal comes out as a metal with its U, which suits insulators: a U favours moments, and an order of charges or orbitals that would open a gap can be missed."]}}